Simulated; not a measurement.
{"formula": "LiZn(SO4)F", "space_group": "Pnma", "property": "band gap under pressure", "method": {"name": "r²SCAN, from cells of slightly less and more volume with the shape and atoms relaxed, at 0 K", "program": "dft", "known_error": "In our tests of r²SCAN on nine mostly stiff crystals without moments, the gap's dE/d ln V was on average 1.0 eV from the measured one and its dE/dP 7 meV per GPa, though a soft crystal's error per GPa can be many times that."}, "notes": ["The remaining notes are on the crystal's structure and ground state.", "The gap in r²SCAN is typically 20 to 30% too narrow, by our tests."], "structure": {"cell": {"a": 7.374, "b": 6.298, "c": 7.459}, "sites": [["Li", "4a", 0, 0, 0], ["Zn", "4c", 0.1378, 0.25, 0.2926], ["S", "4c", 0.3663, 0.25, 0.8556], ["O", "4c", 0.0326, 0.25, 0.5367], ["O", "4c", 0.2029, 0.25, 0.9696], ["O", "8d", 0.1348, 0.5618, 0.2355], ["F", "4c", 0.3984, 0.25, 0.3612]], "relaxed_in": "r²SCAN", "starting_structure": "a calculated one from the Materials Project"}, "values": {"gap_slope_with_pressure_meV_per_GPa": 70.5, "gap_slope_with_log_volume_eV": -5.71, "least_direct_gap_slope_with_log_volume_eV": -7.04, "hydrostatic_bulk_modulus_GPa": 81.0}, "ground_state": {"method": "r²SCAN", "program": "dft", "energy_above_hull_meV_per_atom": 0, "band_gap_eV": 5.28, "magnetic_order": "none"}, "notes_on_the_results": {"notes": ["With 2% less and more volume (steps of 0.02 in ln V), and the shape and atoms relaxed, the pressure changes by +1.74 and −1.50 GPa, which is a bulk modulus of 81.0 GPa. Each 1% of volume changes a by 0.30%, b by 0.10% and c by 0.60%.", "The r²SCAN gap changes by +116 meV when squeezed and by −113 meV when stretched, so dE/d ln V is −5.71 eV and dE/dP is 70.5 meV per GPa.", "The least direct gap changes by +143 meV when squeezed and by −139 meV when stretched, so its dE/d ln V is −7.04 eV and its dE/dP is 86.9 meV per GPa."]}, "run_times": {"this_property": ["r²SCAN relaxation in a fixed cell, 8 runs (32 atoms, 120 k-points): from 15 s (3 steps) to 37 s (6 steps) on 16 vCPUs (AMD EPYC), summing to 3.1 min.", "r²SCAN single point with band energies, 3 runs (32 atoms, 36 k-points, bands at 47 k-points): 11 to 15 s each on 16 vCPUs (AMD EPYC), summing to 37 s.", "Together these used 60 vCPU-minutes."]}}